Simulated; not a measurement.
{"formula": "Sc4AuInC2", "space_group": "P-6m2", "property": "magnetic ground state among collinear orders", "method": {"name": "r²SCAN", "program": "dft", "known_error": "On metals with no moment on V to Ni or in an f shell in our tests, it told rightly whether a magnet has a net moment or is an antiferromagnet in 4 of 7, gave moments to 7 of 18 that have no magnetic order, and made weak magnets' moments several times too large. Its competing phases and elements may have used any of our builds. Put on one zero, their energies agreed within 0.13 meV per atom in nine of ten, but about one magnetic run in fifty ended in another state."}, "notes": ["The moments are spins alone, and a site's is that within a sphere whose radius is about 0.4 of its atom's shortest bond.", "A label such as Sc2 counts that element's sites, in the structure's order.", "The values with spin–orbit coupling rest on a further run, with no atom moved and the spins started along c. All the others leave it out.", "The polarisation is averaged over about 0.1 eV."], "caution": "Some of these results are doubtful; see the notes after them.", "values": {"magnetic_order": "ferromagnetic", "kind_of_order_is_decided_in_this_method": false, "net_moment_μB_per_formula_unit": 0.63, "magnetisation_T": 0.052, "site_moments_μB": {"Sc2": 0.08}, "spin_polarisation_at_fermi_level_percent": 44, "with_spin_orbit": {"net_spin_moment_μB_per_formula_unit": 0.55}, "without_it_on_the_same_k_points": {"net_spin_moment_μB_per_formula_unit": 0.61}, "list_of_orders": [{"order": "parallel spins", "energy_meV_per_magnetic_atom": 0}, {"order": "no moments", "energy_meV_per_magnetic_atom": 16.3}]}, "structure": {"cell": {"a": 3.375, "c": 14.304}, "sites": [["Sc", "2g", 0, 0, 0.3213], ["Sc", "2h", "1/3", "2/3", 0.1517], ["Au", "1a", 0, 0, 0], ["In", "1d", "1/3", "2/3", 0.5], ["C", "2i", "2/3", "1/3", 0.2346]], "relaxed_in": "r²SCAN", "starting_structure": "a calculated one from the Open Quantum Materials Database"}, "ground_state": {"method": "r²SCAN", "program": "dft", "energy_above_hull_meV_per_atom": 61}, "notes_on_the_results": {"notes": ["By their coarse meshes of k-points, the list's energies can be several meV off.", "The magnetic order is undecided, since a rougher run with opposed spins, which are slight within the atomic spheres, ended near or below parallel spins and wasn't followed up. The values are for the lowest of the other states. DFT often gives a metal weak moments that the real one lacks, so this one's may not be real.", "No state is clearly lower than this one, of those found from six collinear starts. The list's distances and energies, per magnetic atom, are from rougher runs with fewer k-points, on the structure relaxed from parallel spins. With the two compared states relaxed and with the full k-points, the best other state lies 11.6 meV per magnetic atom higher. Most of the moment lies outside the spheres of the atoms that count as magnetic, so these energies aren't couplings between those atoms' spins. One rougher run, whose opposed spins are slight within the atomic spheres, ended 0.4 meV per magnetic atom below parallel spins, and isn't counted among the other states. So parallel spins may lead by less or not at all. The atoms that count as magnetic here are half of the Sc."]}}